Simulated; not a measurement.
{"formula": "La5Cu5O13", "space_group": "P4/m", "property": "effective masses", "method": {"name": "HSE06 without spin–orbit coupling or phonons, as the bare bands' conductivity masses, averaged over each edge's carriers at 300 K", "program": "dft"}, "notes": ["HSE06 can hold up moments and open a false gap in a compound of more than divalent copper that is really a metal.", "The remaining notes are on the crystal's structure and ground state.", "Without a U, r²SCAN can turn an insulating oxide or halide with moments into a metal.", "r²SCAN can give a metal moments that are too large, or that the real one lacks, and can choose the wrong order."], "caution": "Some of these results are doubtful; see the notes after them.", "values": {"electron_mass_mₑ": 1.1, "electron_mass_in_the_lightest_direction_mₑ": 1.0, "electron_mass_in_the_heaviest_direction_mₑ": 1.3, "electron_density_of_states_mass_mₑ": 1.0, "effective_density_of_conduction_states_at_300_K_per_cm3": 2.6e+19, "hole_mass_mₑ": 1.4, "hole_mass_in_the_lightest_direction_mₑ": 0.88, "hole_mass_in_the_heaviest_direction_mₑ": 1.9, "hole_density_of_states_mass_mₑ": 2.4, "effective_density_of_valence_states_at_300_K_per_cm3": 9.3e+19}, "structure": {"cell": {"a": 8.507, "c": 3.868}, "sites": [["La", "1a", 0, 0, 0], ["La", "4j", 0.2219, 0.3661, 0], ["Cu", "1d", 0.5, 0.5, 0.5], ["Cu", "4k", 0.0793, 0.6692, 0.5], ["O", "1c", 0.5, 0.5, 0], ["O", "4j", 0.0778, 0.6733, 0], ["O", "4k", 0.1055, 0.2085, 0.5], ["O", "4k", 0.2674, 0.5493, 0.5]], "relaxed_in": "r²SCAN", "starting_structure": "a calculated one from the Materials Project"}, "ground_state": {"method": "r²SCAN", "program": "dft", "energy_above_hull_meV_per_atom": 18, "magnetic_order": "antiferromagnetic"}, "notes_on_the_results": {"notes": ["Electrons at 300 K, from the DFT code's levels in HSE06, without spin–orbit coupling, which isn't set up here for magnets. The sums are on a k-mesh of 1,000 points, calculated only where there are carriers. HSE06's levels were found at 137 distinct points, and give a gap of 0.63 eV.", "Over all their valleys, the conductivity mass is 1.00 mₑ in the ab plane and 1.28 along c, with a harmonic mean of 1.08. The density-of-states mass is 1.03 mₑ, and so the complexity factor is 0.9, which is that mass over the conductivity mass's harmonic mean in all three directions, both unrounded, to the power 3/2. Among the calculated states within 0.1 eV of the edge, the next band of its spin lies at least 0.87 eV higher at the same wavevector.", "The magnetic cell is twice as large as the crystal's primitive cell. That folds the bands, so the next band can be the same one, brought from another wavevector.", "In these bands the largest site moment is 0.92 μB, against r²SCAN's 0.63 μB. The masses are averaged over any magnetic domains, with the moments held in their order, which a real crystal may have lost at 300 K.", "Holes at 300 K, from the DFT code's levels in HSE06, without spin–orbit coupling, which isn't set up here for magnets. The sums are on a k-mesh of 640 points, calculated only where there are carriers. HSE06's levels were found at 168 distinct points, and give a gap of 0.63 eV.", "Over all their valleys, the conductivity mass is 1.94 mₑ in the ab plane and 0.88 along c, with a harmonic mean of 1.38. The density-of-states mass is 2.39 mₑ, and so the complexity factor is 2.3, which is that mass over the conductivity mass's harmonic mean in all three directions, both unrounded, to the power 3/2. Somewhere among the calculated states within 0.1 eV of the edge and the valleys within 0.2 eV, the band meets the next of its spin. At the centre of the edge's valley, the two are 0.33 eV apart.", "HSE06 can misplace one valley against another by 0.1 eV. The assured values, the least that such an error leaves, are 1.53 mₑ for the density-of-states mass and 1.2 for the complexity factor, with no valley beyond 0.2 eV moved towards the edge. Within such an error, in any valley, the conductivity mass is about 1.38 mₑ as the harmonic mean, 0.87 to 0.88 in the lightest direction and 1.94 in the heaviest.", "In these bands the largest site moment is 0.92 μB, against r²SCAN's 0.63 μB. The masses are averaged over any magnetic domains, with the moments held in their order, which a real crystal may have lost at 300 K. Among opposed moments, carriers in the magnetic shell's own bands disturb the spins as they move, which these bands leave out. That can make them several times heavier, above all with spin ½.", "The remaining notes are on the crystal's structure and ground state.", "The crystal's relaxation began in space group P2/m with 23 atoms in the primitive cell, and ended within 0.03 Å of the higher symmetry of space group P4/m."], "on_the_method": {"known_error": "We have no test on magnets or on so narrow a gap, and in our tests on 15 crystals without moments and with gaps over 1 eV, HSE06's electron masses were typically 10% from the measured ones, while holes' are less sure."}}, "run_times": {"this_property": ["HSE06 single point with band energies, 45 runs (46 atoms, 24 k-points, spin-polarised): from 1.7 min (bands at 5 k-points) to 8.8 min (bands at 6 k-points) on 32 vCPUs, summing to 3.9 h.", "PBEsol+U single point, 2 runs (46 atoms, 4 k-points, spin-polarised): 21 to 23 s each on 4 vCPUs (AMD EPYC).", "PBEsol+U search for the lowest filling of the orbitals (46 atoms, 4 k-points, spin-polarised, light settings): 68 s on 4 vCPUs (AMD EPYC).", "HSE06 single point with band energies (46 atoms, 24 k-points, bands at 5 k-points, spin-polarised): 5.3 h on 32 vCPUs (AMD EPYC).", "Together these used 294 vCPU-hours."]}}